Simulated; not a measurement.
{"formula": "AgAu3S2", "space_group": "R-3m", "property": "refractive index and optical absorption", "method": {"name": "r²SCAN with spin–orbit coupling, by independent particles, with the shift that would give HSE06's gap without the coupling, and without excitons, local fields or phonons", "program": "dft", "known_error": "In our tests it missed 15 measured gaps of compounds of Tl, Pb or Bi by 0.4 eV on average, mostly too low, and eight refractive indices were 4% too high."}, "notes": ["Each transition is smeared by 0.1 eV, which limits how well an onset is placed.", "The onsets share the error of HSE06's gap. In our tests on 80 compounds of Cu or Ag, HSE06 missed the measured gap by 0.35 eV on average, and was usually too narrow.", "The remaining notes are on the crystal's structure and ground state.", "r²SCAN+rVV10 puts Cu's and Ag's filled d levels too high, so such a compound's gap is typically 0.6 to 1.1 eV too narrow, and can close.", "With spin–orbit coupling a gap in r²SCAN+rVV10 is usually too narrow, so it needn't be nearer the real one than the gap without."], "caution": "Some of these results are doubtful; see the notes after them.", "structure": {"cell": {"a": 6.432, "c": 11.387}, "sites": [["Ag", "3a", 0, 0, 0], ["Au", "9e", 0.5, 0, 0], ["S", "6c", 0, 0, 0.2143]], "relaxed_in": "r²SCAN+rVV10", "starting_structure": "a calculated one, made by putting other elements into a structure from the Materials Project or the Crystallography Open Database and relaxing it with the learned potential PET-OMat"}, "values": {"refractive_index_at_long_wavelengths": 2.85, "electronic_permittivity": 8.11, "refractive_index_at_589_nm": 3.32, "refractive_index_at_589_nm_by_polarisation": {"across c": 3.47, "along c": 3.0}, "birefringence_at_long_wavelengths": 0.268, "birefringence_at_589_nm": 0.473, "abbe_number": null, "onset_of_direct_absorption_at_1_per_μm_eV": 2.06, "onset_above_band_gap_eV": 0.04, "onset_of_direct_absorption_at_10_per_μm_eV": 2.63, "direct_absorption_at_589_nm_per_μm": 1.6, "efficiency_of_an_ideal_solar_cell_0.5_μm_thick_by_direct_absorption_percent": 20.9}, "ground_state": {"method": "r²SCAN+rVV10", "program": "dft", "energy_above_hull_meV_per_atom": 34, "magnetic_order": "none"}, "notes_on_the_results": {"notes": ["Every transition is moved up by 0.43 eV, which without the coupling would make the least direct gap 2.37 eV, as in HSE06. The coupling narrows r²SCAN's least direct gap by 0.35 eV, to 1.58 eV, which the shift makes 2.02 eV. The band gap is taken as 2.02 eV too, since the change in r²SCAN's would leave the one in HSE06 at 2.05 eV, above that direct gap.", "Some polarisation reaches 1 per μm at 2.04 eV, and at 2.16 eV all of them do, a spread of 0.12 eV. By axis, it is first reached at 2.04 eV across c and 2.16 eV along c.", "Up to 9 eV, the mean ε₂, smoothed, has a peak of 12 at 4.4 eV.", "Light of 589 nm lies above the direct gap, so the index there is the real part of a complex one, which we haven't tested and which can change fast with the wavelength. The mean index rises by 0.3577 from 656 to 486 nm, for an Abbe number of 6.5, which doesn't count, since the crystal absorbs at or near those wavelengths.", "Sunlight (AM1.5G) offers 14.2 mA/cm² above the band gap of 2.02 eV, of which a film 500 nm thick on a mirror, with no reflection at its front, absorbs 13.2. With only the radiative loss of a perfect absorber with that gap, a film's efficiency would be 20.9%.", "Without the coupling, by the same functional and shift, absorption would reach 1 per μm at 2.37 eV, which is 0.02 eV above its band gap of 2.35 eV; the index at 589 nm would be 3.17; a film's efficiency would be 14.8%.", "The remaining notes are on the crystal's structure and ground state.", "The crystal's relaxation moved far from the starting structure."]}, "run_times": {"this_property": ["r²SCAN single point, 2 runs (6 atoms): 6 s (72 k-points) and 8 s (7×7×7 k-mesh) on 4 vCPUs (AMD EPYC).", "r²SCAN single point with band energies, 5 runs (6 atoms, 72 k-points): from 7 s (bands at 31 k-points) to 10 s (bands at 43 k-points) on 4 vCPUs (AMD EPYC), summing to 42 s.", "HSE06 single point with band energies (6 atoms, 72 k-points, bands at 5 k-points): 17 s on 16 vCPUs (AMD EPYC).", "r²SCAN+SOC single point with band energies (6 atoms, 72 k-points, with a search for the band edges over many further k-points): 6 s on 16 vCPUs (AMD EPYC).", "r²SCAN+SOC single point with independent-particle optics (6 atoms, 108 k-points, 13,500-point k-mesh for the optics, 52 empty bands): 32 min on 16 vCPUs (AMD EPYC).", "r²SCAN single point with independent-particle optics (6 atoms, 108 k-points, 13,500-point k-mesh for the optics, 26 empty bands): 2.0 min on 16 vCPUs (AMD EPYC).", "r²SCAN single point with independent-particle optics (6 atoms, 175 k-points, 26 empty bands): 4.1 min on 4 vCPUs (AMD EPYC).", "Together these used 9.5 vCPU-hours."]}}